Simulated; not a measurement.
{"formula": "CdSe", "space_group": "P6_3mc", "property": "point defect", "of": {"defect": "In on Cd's site"}, "method": {"name": "HSE06 supercell at one k-point, with the atoms relaxed from where r²SCAN+rVV10 left them after a search in PBEsol, and corrected for its size, with r²SCAN+rVV10's changes of energy in a larger supercell of 96 atoms", "program": "VASP 6.6.1, with our DFT code for the band gap and the permittivities, and pydefect 0.10.1 for the correction", "known_error": "Twenty donors' levels were 0.13 eV from measured ones on average, but the eight deeper than 0.1 eV were 0.3 off and the worst 1.2; those tests had no larger supercell and no relaxation in the hybrid."}, "notes": ["Charges from +1 to −1 were calculated, in a supercell of 48 atoms whose images lie 11.1 Å apart. There, at one mean-value k-point, away from Γ, VASP relaxed ten defect structures with PBEsol, and then, with r²SCAN+rVV10, the best at each charge that the defect held. A relaxation stops, often at its first step in the second functional, once it is predicted to gain under 4 meV more in the first or 8 meV in the second, and that gain is counted. One that runs out of steps may have up to 50 meV left. The size correction (after Kumagai and Oba) uses a static permittivity of 9.4 to 9.9 by axis.", "A DX centre isn't ruled out, since the search has missed that deep state of charge −1 in other such donors. Only the nearest neighbours are listed, so longer bonds may be left out.", "A shallow level's depth isn't the hybrid's own, since the model takes its mass and permittivity from the study in r²SCAN."], "caution": "The crystal's structure or ground state is in some doubt; see the notes after the results.", "structure": {"cell": {"a": 4.317, "c": 7.042}, "sites": [["Cd", "2b", "1/3", "2/3", 0], ["Se", "2b", "1/3", "2/3", 0.3757]], "relaxed_in": "r²SCAN+rVV10", "starting_structure": "a measured one from the Crystallography Open Database"}, "values": {"host_band_gap_eV": 1.58, "stable_charges": [1, 0], "transition_levels": [{"charges": "+1/0", "above_valence_band_eV": 1.57, "below_conduction_band_eV": 0.02, "kind": "shallow donor"}]}, "ground_state": {"method": "r²SCAN+rVV10", "program": "our DFT code", "energy_above_hull_meV_per_atom": 0, "magnetic_order": "none"}, "notes_on_the_results": {"notes": ["VASP then relaxed the perfect cell and three of the defect's structures in HSE06, on the same lattice but without dispersion forces. The perfect cell's atoms hardly moved. The valence-band top is the perfect cell's highest level, moved by r²SCAN's step from its k-point to the true top, and the gap of 1.6 eV is HSE06's by our DFT code.", "With r²SCAN+rVV10, VASP also relaxed the states that are stable or nearly so in a larger supercell, of 96 atoms whose images lie 14.1 Å apart, and corrected them likewise. That changed their energies by +0.01 eV at +1. HSE06 wasn't run in that cell, and its energies at those charges are given the same changes.", "As the Fermi level rises through the gap, the defect's charge goes from +1 to 0. (+1/0) is shallow: no deeper state of its electron was found, and a hydrogen-like model with a calculated band mass of 0.11 free-electron masses binds it by roughly 0.017 eV. No negative state was found to be stable in the gap.", "Counting from the valence-band top, the study from r²SCAN+rVV10's energies, in the same gap, has (+1/0) shallow, about 0.017 eV from the conduction-band bottom by a hydrogen-like model.", "At a charge of +1, it has 4 Se at 2.59 Å, where Cd had 4 Se at 2.64 Å.", "The defect's own relaxation in HSE06 gained 0.00 eV at +1, 0.00 eV at 0 and 0.01 eV at −1.", "The remaining notes are on the crystal's structure and ground state.", "At its size, the gap in r²SCAN+rVV10 is typically 20 to 40% too narrow, by our tests, and can be under half the real one."]}, "run_times": {"this_property": ["Our DFT code, r²SCAN single point, 2 runs (4 atoms): 6 s (108 k-points) and 7 s (486 k-points) on 4 vCPUs (AMD EPYC).", "Our DFT code, r²SCAN single point with band energies, 3 runs (4 atoms): from 5 s (108 k-points, bands at 3 k-points) to 8 s (108 k-points, bands at 64 k-points) on 4 vCPUs (AMD EPYC), summing to 20 s.", "Our DFT code, HSE06 single point (4 atoms, 196 k-points): 13 s on 16 vCPUs (AMD EPYC).", "Our DFT code, r²SCAN DFPT Γ-point phonons, permittivity and Born charges with their ground state (4 atoms, 245 k-points, 700-point k-mesh for the density and further k-points of its own for the field's response): 83 s on 4 vCPUs (AMD EPYC).", "pydefect, finite-size charge corrections, 13 runs: 2 to 3 s each on 4 vCPUs (AMD EPYC), summing to 31 s.", "Its runs, timed or not, include those on the perfect crystal, and the semilocal search for the defect's structures."]}}